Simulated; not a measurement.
{"formula": "SrNH", "space_group": "Pnma", "property": "point defect", "of": {"defect": "Y on Sr's site"}, "method": {"name": "HSE06 supercell at one k-point, with the atoms held where r²SCAN left them after a search in PBEsol, and corrected for its size", "program": "VASP 6.6.1, with our DFT code for the band gap and the permittivities, and pydefect 0.10.1 for the correction"}, "notes": ["Charges from +1 to −1 were calculated, in a supercell of 72 atoms whose images lie 10.2 Å apart. There, at one mean-value k-point, away from Γ, VASP relaxed ten defect structures with PBEsol, and then, with r²SCAN, the best at each charge that the defect held. A relaxation stops, often at its first step in the second functional, once it is predicted to gain under 4 meV more in the first or 8 meV in the second, and that gain is counted. One that runs out of steps may have up to 50 meV left. The size correction (after Kumagai and Oba) uses a static permittivity of 18 to 45 by axis.", "Only the nearest neighbours are listed, so longer bonds may be left out.", "The remaining notes are on the crystal's structure and ground state.", "The gap in r²SCAN is typically 20 to 30% too narrow, by our tests."], "caution": "Some of these results are doubtful; see the notes after them.", "structure": {"cell": {"a": 7.535, "b": 3.945, "c": 5.6}, "sites": [["Sr", "4c", 0.1472, 0.25, 0.1918], ["N", "4c", 0.1156, 0.25, 0.7371], ["H", "4c", 0.018, 0.25, 0.6084]], "relaxed_in": "r²SCAN", "starting_structure": "a calculated one from the Materials Project"}, "values": {"host_band_gap_eV": 3.17, "stable_charges": [1, 0], "further_charges_may_be_stable": true, "transition_levels": [{"charges": "+1/0", "above_valence_band_eV": null, "below_conduction_band_eV": null}]}, "ground_state": {"method": "r²SCAN", "program": "our DFT code", "energy_above_hull_meV_per_atom": 0, "magnetic_order": "none"}, "notes_on_the_results": {"notes": ["VASP then ran HSE06 on two of the defect's structures and on the perfect cell, with the atoms held. Those are the states that were stable in r²SCAN or might become so, and the hybrid hasn't tested any other charge. The valence-band top is the perfect cell's highest level, moved by r²SCAN's step from its k-point to the true top, and the gap of 3.2 eV is HSE06's by our DFT code.", "As the Fermi level rises through the gap, the defect's charge goes from +1 to 0. (+1/0) isn't settled: at a charge of 0, the search for a trapped electron found only one that has at most a quarter of its orbital on any one atom, and whose depth this method can't give. It isn't known whether the defect can turn negative.", "Counting from the valence-band top, the study from r²SCAN's energies, in the same gap, has (+1/0) not settled.", "At a charge of +1, it has 6 N at 2.23 to 2.98 Å and 3 H at 2.55 to 2.62 Å, where Sr had 3 H at 2.53 to 2.59 Å and 6 N at 2.56 to 3.06 Å.", "In HSE06 some of the charge is in a band at a charge of 0, so that state is left out.", "At a charge of −1 the extra electrons spread widely from each of the search's usual starting structures that settled in PBEsol, whose conduction band lies too low. So four distorted starting structures were relaxed again at a k-point where that band lies 0.48 eV higher. None gave a settled structure with those electrons localised in the gap. A DX centre isn't ruled out.", "These further numbers aren't settled. A state at a charge of 0 isn't counted, since some of the charge is in a band. If it is counted, then by HSE06's own states, at +1 and 0, (+1/0) lies 0.13 eV inside the conduction band. The energy of an electron in a wide orbital depends on the cell. At its one k-point, the perfect crystal's lowest empty level lies 0.34 eV above the conduction-band bottom, and the electron gains up to 0.13 eV by exchange with itself.", "HSE06 often makes so wide a gap too narrow, by a few tenths of an eV or, in the widest, by over 2 eV, so levels may lie further from one edge or both than is given, and one just inside the true gap may be missed.", "The remaining notes are on the crystal's structure and ground state.", "Learned potentials relaxed some other structures of this formula and put them higher, and DFT didn't calculate them, so one may still be lower."], "on_the_method": {"known_error": "Twenty donors' levels were 0.13 eV from measured ones on average, but the eight deeper than 0.1 eV were 0.3 off and the worst 1.2."}}, "run_times": {"this_property": ["Our DFT code, r²SCAN single point (12 atoms, 48 k-points): 6 s on 4 vCPUs (Intel Xeon).", "Our DFT code, HSE06 single point with band energies (12 atoms, 64 k-points, bands at 1 k-point): 32 s on 16 vCPUs (AMD EPYC).", "Our DFT code, r²SCAN single point with band energies (12 atoms, 108 k-points, bands at 4 k-points): 8 s on 4 vCPUs (Intel Xeon).", "Our DFT code, r²SCAN DFPT Γ-point phonons, permittivity and Born charges with their ground state (12 atoms, 96 k-points, further k-points of its own for the field's response): 24 s on 16 vCPUs (AMD EPYC).", "pydefect, finite-size charge corrections, 14 runs: 2 to 6 s each on 4 vCPUs, summing to 40 s.", "Its runs, timed or not, include those on the perfect crystal, and the semilocal search for the defect's structures."]}}